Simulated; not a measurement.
{"formula": "La2Au4AlGe3", "space_group": "P-4m2", "property": "plasma frequency and Fermi velocity", "method": {"name": "r²SCAN", "program": "The DFT code and BoltzTraP2 26.3.1", "known_error": "In our tests on 28 metals, its plasma frequencies missed the measured ones by 13% in the median and were mostly too high, most of all in the magnets Fe and FeSn, at 1.7 and 2.6 times the measured."}, "notes": ["BoltzTraP2 interpolated the bands from 654 irreducible k-points. The sums over the Fermi surface are at 300 K, without spin–orbit coupling. The plasma frequency is Drude's, unscreened. All electrons are taken to have one mean free path λ, which isn't calculated. Correlations that make electrons heavier are left out."], "values": {"plasma_frequency_eV": 4.4, "rms_fermi_velocity_1e5_m_per_s": 6.74, "resistivity_times_mean_free_path_1e-16_ohm_m2": 18.2, "lowest_plasma_frequency_eV": 3.46, "highest_plasma_frequency_eV": 4.8, "resistivity_times_mean_free_path_along_best_axis_1e-16_ohm_m2": 15.4, "resistivity_times_mean_free_path_along_worst_axis_1e-16_ohm_m2": 28.7}, "structure": {"cell": {"a": 4.412, "c": 10.72}, "sites": [["La", "2g", 0, 0.5, 0.2421], ["Au", "1a", 0, 0, 0], ["Au", "1b", 0.5, 0.5, 0], ["Au", "2g", 0, 0.5, 0.6276], ["Al", "1c", 0.5, 0.5, 0.5], ["Ge", "1d", 0, 0, 0.5], ["Ge", "2g", 0, 0.5, 0.8644]], "relaxed_in": "r²SCAN", "starting_structure": "a calculated one from the Alexandria database"}, "ground_state": {"method": "r²SCAN", "program": "dft", "energy_above_hull_meV_per_atom": 8, "magnetic_order": "none"}, "notes_on_the_results": {"notes": ["The plasma frequency is 4.80 eV in the ab plane and 3.46 along c, with a root mean square of 4.40. On their own k-mesh, these sums have 0.34 states per eV and atom at the Fermi level.", "The resistivity times λ is 15.4 × 10⁻¹⁶ Ω m² in the ab plane and 28.7 along c, with a harmonic mean of 18.2."]}, "run_times": {"this_property": ["r²SCAN single point with band energies (10 atoms, 256 k-points, bands at 50 k-points): 34 s on 4 vCPUs (AMD EPYC).", "r²SCAN single point with band energies, 6 runs (10 atoms, 256 k-points): from 16 s (bands at 105 k-points) to 36 s (bands at 320 k-points) on 16 vCPUs (AMD EPYC), summing to 2.9 min.", "BoltzTraP2, band interpolation and Boltzmann transport, 4 runs (10 atoms, 5 bands): from 8 s (50 irreducible k-points) to 12 s (252 irreducible k-points) on 4 vCPUs (Intel Xeon), summing to 38 s.", "Together these used 50 vCPU-minutes."]}}